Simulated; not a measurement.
{"material": "amorphous SiO₂/largely crystalline HfO₂ with an oxide layer of 75% Dy and 25% Gd", "family": "dipole layers between amorphous silica and largely crystalline hafnia", "design": {"dopant": "Gd", "codopant": "Dy", "share": 75}, "added_cations_1e14_per_cm2": {"Dy": 5.44, "Gd": 1.81}, "method": "Learned potentials made this structure. NEP89 quenched the two films, and PET-MAD relaxed them, and then, with every mass set to 25 u, melted the middle of the stack at 5000 K, held it at 3200 K for 4.5 ps, cooled it to 1400 K in 9 ps and then to 100 K, and relaxed it. r²SCAN in VASP at 420 eV (PAW, Γ point, dipole correction) then relaxed it for up to 12 steps, towards 0.12 eV/Å. Atoms tagged 0 stayed where the potentials put them, and those tagged 2 moved as one body. A threshold shift is the vacuum step of a blank, which is the same stack with a layer of HfO₂, less this stack's. The learned potential is poor for open 4f shells, so it melted Y in place of Dy, and only the DFT relaxation tells the two apart. There Dy is trivalent, with its 4f electrons held in the core, so their levels are left out of the gap. The learned potential is poor for open 4f shells, so it melted Y in place of Gd, and only the DFT relaxation tells the two apart. There Gd is trivalent, with its 4f electrons held in the core, so their levels are left out of the gap. Our DFT code has no PAW file of Eu, Gd or Yb with 4f in the core, so VASP calculated these cells. The undoped ones are our DFT code's.", "check_against_measurements": "This method missed its check: for six elements, differences between mean shifts were 0.32 V off, where 0.25 was allowed and predicting no change gives 0.44. That supports a large change's direction, and not its size. The other quantities are unchecked. Measured with Dy alone, in other stacks: about −0.25 V from a 1 nm cap, of which an unknown share reached the interface (Van Elshocht et al., Journal of Vacuum Science and Technology B 27, 209, 2009). Measured with Gd alone, in other stacks: about −0.35 V from a cap of unknown dose, though +0.11 V without the gate's silicon overlayer (Caraveo-Frescas et al., Applied Physics Letters, 2012).", "limits": "There is no silicon channel, gate metal or fixed charge, and the layer was put at the interface by hand. The potentials have no explicit long-range electrostatics. PET-MAD's energies favour large dipoles more than r²SCAN's do, so it probably exaggerates differences between layers. The slab's free faces can set its gap. The melt's height is fixed by an assumed volume for each oxide, which the added thickness mostly repeats.", "note": "This is one small glass. Its step scatters from glass to glass by 0.6 to 1.2 V, depending on the layer, so only the mean of many is a prediction. A state's shares are of its weight inside VASP's PAW spheres, and another division would give other shares.", "caution": "Some of these results are doubtful; see the notes after them.", "zero_of_the_shifts": "The blank only adds HfO₂ to HfO₂, which should shift nothing, yet its vacuum step lies 0.26 ± 0.05 V from that of the stack with no layer, for an unknown cause. So the zero of these shifts is unsure by about that much, and those from the blank were mostly more negative than the measured ones.", "threshold_shift_of_all_cells_V": {"mean": -0.451, "standard_error": 0.075, "cells": 128, "mean_from_the_stack_with_no_layer": -0.186}, "r2SCAN": {"vacuum_step_hafnia_less_silica_eV": -0.964, "slab_gap_eV": 3.592, "highest_filled_state_shares": {"O": 0.89, "Si": 0.0, "Hf": 0.04, "Dy": 0.05, "Gd": 0.02}, "lowest_empty_state_shares": {"O": 0.61, "Si": 0.38, "Hf": 0.0, "Dy": 0.01, "Gd": 0.01}, "threshold_shift_V": -0.555, "largest_force_left_eV_per_angstrom": 0.084, "dopants": {"Dy": {"effective_coordination_number": 4.98, "oxygen_bond_angstrom": 2.217, "share_of_its_oxygens_on_Si": 0.54, "share_of_its_oxygens_on_Hf": 0.33}, "Gd": {"effective_coordination_number": 5.27, "oxygen_bond_angstrom": 2.294, "share_of_its_oxygens_on_Si": 0.5, "share_of_its_oxygens_on_Hf": 0.4}}, "Si_O_Si_bridges": 39, "oxygens_on_one_Si": 17, "O_O_bonds": 0}, "structure_from_the_learned_potentials": {"cell_angstrom": [10.5, 10.5, 29.0], "elements": "O Si O Si O O O Si O O Si Si O O Si Si O Si O Si O O O O O O Si O O Si Si O Si O O O O O O O O O Si O Si Si Si Si O O O O O O O O Si Si O O O O Si Si O O Si O O O O Si O O Hf O Hf O O O O O O O Hf Hf O Hf O O O O O O O O O O O Hf O Hf O O O Hf Hf O Hf O Hf O O O O Hf O O O O O Hf Hf Hf O Hf O Hf O O O O O Hf Hf O Hf Hf Hf O Hf O Hf O O Dy O O Gd O O O Gd Dy O O Dy Dy O O Dy O Dy O", "tags": "10011010111001110001011000111001110010000001100101111000100010110011111012112111111111122212211122222221211122212221212122211111222121122221112211111111111111111111", "positions_angstrom": [[3.179, 3.126, 14.546], [8.084, 5.656, 6.433], [2.458, 1.23, 7.629], [8.623, 0.545, 11.365], [4.307, 6.021, 9.714], [4.621, 7.228, 5.338], [2.12, 2.802, 9.761], [8.967, 0.831, 7.018], [6.672, 4.525, 10.602], [6.19, 8.314, 10.653], [2.795, 3.205, 11.202], [7.81, 8.662, 6.635], [7.625, 8.585, 8.268], [8.939, 6.282, 10.79], [5.116, 4.974, 10.746], [6.71, 9.249, 9.493], [8.011, 5.58, 8.062], [2.859, 3.557, 5.6], [8.404, 7.239, 6.106], [10.407, 5.404, 16.524], [5.014, 1.647, 7.076], [9.967, 7.254, 13.107], [8.188, 2.133, 11.246], [6.356, 9.006, 6.003], [0.539, 3.223, 7.798], [4.599, 8.04, 7.802], [4.644, 3.422, 15.301], [8.928, 3.944, 9.608], [9.779, 4.565, 12.782], [5.016, 5.669, 5.752], [3.93, 6.607, 8.228], [7.794, 10.293, 10.196], [1.254, 7.317, 9.121], [4.3, 3.587, 10.765], [9.648, 1.973, 6.069], [4.716, 5.544, 7.33], [10.254, 0.163, 10.842], [10.43, 6.488, 8.786], [6.643, 5.344, 5.668], [5.637, 10.237, 8.591], [2.336, 6.854, 7.986], [2.965, 3.714, 7.212], [6.07, 1.26, 8.223], [5.799, 3.66, 14.256], [9.121, 6.0, 12.414], [10.417, 3.417, 6.279], [4.815, 8.59, 6.272], [0.456, 7.438, 14.416], [9.85, 0.458, 8.312], [0.931, 8.96, 14.668], [8.641, 10.492, 12.839], [2.124, 4.443, 11.987], [1.719, 7.279, 10.61], [3.967, 4.629, 5.005], [7.546, 1.38, 7.576], [0.984, 8.976, 8.877], [2.582, 1.704, 13.8], [3.644, 0.997, 6.487], [3.87, 9.921, 6.057], [9.304, 4.615, 6.048], [2.764, 1.917, 12.181], [1.226, 3.705, 5.297], [9.097, 5.586, 9.316], [7.551, 3.21, 10.158], [8.76, 9.914, 6.23], [3.258, 1.998, 5.241], [0.055, 10.121, 9.404], [4.038, 8.193, 13.125], [6.361, 2.361, 9.39], [10.207, 7.975, 18.381], [10.3, 6.86, 15.801], [2.073, 2.758, 8.164], [5.904, 7.027, 15.015], [3.158, 9.159, 22.173], [8.277, 3.872, 18.553], [1.195, 5.357, 19.847], [1.406, 8.045, 22.458], [4.924, 0.008, 20.05], [8.564, 0.077, 19.933], [4.559, 4.674, 16.43], [6.615, 7.417, 18.018], [9.908, 4.32, 15.443], [6.245, 4.888, 18.761], [3.038, 2.422, 18.279], [3.18, 1.091, 19.861], [3.0, 6.509, 19.838], [4.949, 2.539, 20.184], [10.157, 0.132, 23.561], [8.405, 4.23, 23.987], [4.904, 4.229, 23.995], [1.366, 7.82, 20.366], [8.408, 1.424, 23.936], [1.408, 9.484, 23.985], [2.905, 7.707, 18.251], [2.985, 10.284, 18.273], [8.33, 7.829, 20.23], [10.156, 9.16, 22.172], [8.405, 9.482, 23.987], [4.906, 6.672, 23.938], [3.158, 5.379, 23.563], [10.153, 1.382, 21.977], [3.158, 0.129, 23.564], [1.403, 6.673, 23.93], [1.723, 6.429, 14.098], [1.402, 1.425, 23.934], [10.204, 1.331, 19.831], [10.033, 6.54, 19.802], [8.52, 9.848, 16.303], [6.656, 0.13, 23.564], [3.159, 3.91, 22.172], [8.404, 2.794, 22.461], [8.362, 2.577, 20.295], [6.652, 3.91, 22.174], [3.158, 1.383, 21.981], [4.907, 9.48, 23.991], [1.602, 3.812, 18.61], [6.651, 6.633, 21.982], [8.162, 1.79, 15.04], [6.654, 9.161, 22.171], [1.449, 2.572, 20.336], [10.156, 6.632, 21.977], [8.405, 8.045, 22.461], [6.655, 5.378, 23.565], [1.4, 9.179, 18.782], [4.891, 7.431, 20.232], [8.688, 9.363, 18.219], [8.413, 5.258, 20.06], [4.884, 3.383, 18.248], [1.409, 4.231, 23.987], [3.157, 6.633, 21.98], [4.91, 1.423, 23.94], [6.77, 10.217, 18.281], [8.408, 6.671, 23.931], [6.156, 5.998, 16.576], [6.754, 6.531, 19.871], [10.157, 3.908, 22.172], [4.906, 8.042, 22.462], [1.408, 2.794, 22.46], [10.157, 5.379, 23.56], [10.403, 0.027, 18.178], [6.714, 1.071, 19.868], [6.815, 2.34, 18.218], [4.905, 2.792, 22.464], [6.655, 1.384, 21.98], [3.347, 0.454, 14.326], [3.413, 8.987, 14.959], [4.969, 2.258, 16.401], [1.403, 4.852, 16.865], [6.609, 0.684, 16.253], [1.39, 0.045, 20.259], [7.686, 5.959, 13.13], [0.985, 1.854, 14.139], [7.963, 3.872, 14.383], [1.068, 4.184, 14.011], [10.159, 2.887, 18.431], [5.05, 9.592, 16.232], [6.094, 7.478, 12.826], [4.854, 9.048, 18.325], [9.619, 5.452, 17.951], [3.524, 4.801, 19.002], [9.732, 0.336, 14.7], [4.93, 5.789, 12.114], [2.882, 6.622, 12.2], [7.543, 4.616, 16.507]]}, "structure_after_r2SCAN": {"cell_angstrom": [10.5, 10.5, 29.0], "elements": "O Si O Si O O O Si O O Si Si O O Si Si O Si O Si O O O O O O Si O O Si Si O Si O O O O O O O O O Si O Si Si Si Si O O O O O O O O Si Si O O O O Si Si O O Si O O O O Si O O Hf O Hf O O O O O O O Hf Hf O Hf O O O O O O O O O O O Hf O Hf O O O Hf Hf O Hf O Hf O O O O Hf O O O O O Hf Hf Hf O Hf O Hf O O O O O Hf Hf O Hf Hf Hf O Hf O Hf O O Dy O O Gd O O O Gd Dy O O Dy Dy O O Dy O Dy O", "tags": "10011010111001110001011000111001110010000001100101111000100010110011111012112111111111122212211122222221211122212221212122211111222121122221112211111111111111111111", "positions_angstrom": [[2.749, 3.301, 14.454], [8.084, 5.656, 6.433], [2.458, 1.23, 7.629], [8.565, 0.545, 11.352], [4.295, 5.987, 9.699], [4.621, 7.228, 5.338], [2.123, 2.863, 9.745], [8.967, 0.831, 7.018], [6.594, 4.493, 10.728], [6.093, 8.337, 10.592], [2.647, 3.28, 11.235], [7.81, 8.662, 6.635], [7.625, 8.585, 8.268], [8.756, 6.437, 10.67], [5.046, 5.012, 10.826], [6.691, 9.253, 9.465], [8.011, 5.58, 8.062], [2.859, 3.557, 5.6], [8.404, 7.239, 6.106], [9.916, 5.626, 16.334], [5.014, 1.647, 7.076], [9.767, 7.46, 12.896], [8.159, 2.136, 11.23], [6.356, 9.006, 6.003], [0.539, 3.223, 7.798], [4.599, 8.04, 7.802], [4.209, 3.613, 15.178], [8.882, 4.002, 9.658], [9.511, 4.753, 12.655], [5.016, 5.669, 5.752], [3.93, 6.607, 8.228], [7.752, 10.299, 10.175], [1.251, 7.327, 9.106], [4.193, 3.651, 10.95], [9.648, 1.973, 6.069], [4.716, 5.544, 7.33], [10.187, 0.146, 10.85], [10.43, 6.488, 8.786], [6.643, 5.344, 5.668], [5.637, 10.237, 8.591], [2.336, 6.854, 7.986], [2.965, 3.714, 7.212], [6.07, 1.26, 8.223], [5.374, 3.658, 14.12], [8.886, 6.2, 12.291], [10.417, 3.417, 6.279], [4.815, 8.59, 6.272], [0.133, 7.647, 14.272], [9.85, 0.458, 8.312], [0.564, 9.163, 14.612], [8.469, 10.501, 12.828], [1.906, 4.505, 11.979], [1.708, 7.291, 10.593], [3.967, 4.629, 5.005], [7.546, 1.38, 7.576], [0.984, 8.976, 8.877], [2.185, 1.84, 13.761], [3.644, 0.997, 6.487], [3.87, 9.921, 6.057], [9.304, 4.615, 6.048], [2.486, 1.964, 12.158], [1.226, 3.705, 5.297], [9.071, 5.628, 9.305], [7.509, 3.239, 10.185], [8.76, 9.914, 6.23], [3.258, 1.998, 5.241], [0.044, 10.116, 9.412], [3.777, 8.352, 13.01], [6.335, 2.401, 9.368], [9.626, 8.279, 18.166], [9.823, 7.047, 15.559], [2.073, 2.758, 8.164], [5.599, 7.224, 14.867], [2.574, 9.504, 21.927], [7.757, 4.176, 18.361], [0.648, 5.702, 19.64], [0.822, 8.39, 22.212], [4.347, 0.38, 19.827], [7.973, 0.402, 19.709], [4.152, 4.945, 16.195], [6.243, 7.775, 17.843], [9.436, 4.483, 15.308], [5.663, 5.265, 18.542], [2.474, 2.763, 18.093], [2.59, 1.416, 19.634], [2.425, 6.853, 19.599], [4.37, 2.895, 19.984], [9.573, 0.477, 23.315], [7.822, 4.575, 23.741], [4.32, 4.574, 23.749], [0.8, 8.172, 20.122], [7.824, 1.769, 23.69], [0.825, 9.829, 23.739], [2.316, 8.027, 18.011], [2.416, 10.604, 18.066], [7.778, 8.168, 20.032], [9.572, 9.505, 21.926], [7.821, 9.827, 23.741], [4.322, 7.017, 23.692], [2.574, 5.724, 23.317], [9.57, 1.727, 21.731], [2.574, 0.474, 23.318], [0.819, 7.018, 23.684], [1.447, 6.663, 14.058], [0.818, 1.77, 23.688], [9.618, 1.623, 19.594], [9.483, 6.864, 19.58], [7.93, 10.007, 16.13], [6.073, 0.475, 23.318], [2.575, 4.255, 21.926], [7.821, 3.139, 22.215], [7.81, 2.906, 20.087], [6.068, 4.256, 21.928], [2.574, 1.728, 21.735], [4.323, 9.826, 23.745], [1.049, 4.138, 18.436], [6.067, 6.978, 21.736], [7.766, 1.974, 14.877], [6.07, 9.506, 21.925], [0.865, 2.894, 20.111], [9.572, 6.977, 21.731], [7.821, 8.39, 22.215], [6.071, 5.724, 23.319], [0.807, 9.511, 18.528], [4.325, 7.761, 19.971], [8.041, 9.603, 18.053], [7.855, 5.603, 19.823], [4.325, 3.72, 18.089], [0.825, 4.576, 23.741], [2.574, 6.978, 21.734], [4.326, 1.768, 23.694], [6.182, 10.579, 18.064], [7.824, 7.016, 23.685], [5.74, 6.278, 16.461], [6.211, 6.86, 19.666], [9.574, 4.253, 21.926], [4.322, 8.388, 22.216], [0.824, 3.139, 22.214], [9.573, 5.724, 23.314], [9.79, 0.317, 17.934], [6.15, 1.42, 19.642], [6.273, 2.724, 18.063], [4.322, 3.138, 22.218], [6.071, 1.73, 21.734], [2.94, 0.611, 14.347], [2.972, 9.089, 14.801], [4.435, 2.498, 16.342], [0.928, 5.084, 16.636], [6.061, 0.903, 15.963], [0.795, 0.374, 20.002], [7.46, 6.218, 13.02], [0.587, 2.03, 14.053], [7.54, 4.064, 14.192], [0.691, 4.34, 13.976], [9.599, 3.185, 18.227], [4.571, 9.709, 16.063], [5.877, 7.736, 12.746], [4.281, 9.375, 18.159], [9.155, 5.725, 17.766], [2.953, 5.148, 18.767], [9.34, 0.527, 14.735], [4.831, 5.925, 12.13], [2.736, 6.639, 12.239], [7.081, 4.872, 16.348]]}, "notes_on_the_results": {"known_limit": "Where our DFT code holds a lanthanide's 4f shell in the core, it uses pslibrary's PAW files with an added f projector. That projector was set by agreement with VASP, so a repeat in VASP isn't wholly independent. "}, "run_times": ["melt and quench of 2 cells with the learned potential PET-MAD, 64 runs (164 atoms): 3,601 to 6,739 s each on 4 vCPUs (AMD EPYC).", "r²SCAN relaxation in VASP, 128 runs (164 atoms): 1,107 to 6,938 s each on 16 vCPUs (AMD EPYC, Intel Xeon).", "HSE06 single point in VASP, 4 runs (164 atoms): 1,391 to 2,169 s each on 16 vCPUs (AMD EPYC, Intel Xeon)."]}